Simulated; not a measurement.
{"formula": "LiTl2PSe4", "space_group": "I-4", "property": "spin–orbit splittings at the band edges", "method": {"name": "r²SCAN with spin–orbit coupling", "program": "dft", "known_error": "In our tests on 11 semiconductors with no atom heavier than tellurium, r²SCAN's split-off energies were typically 5% under the measured ones (in Carrier and Wei, arXiv:cond-mat/0403409), while its gaps are usually too narrow, and its spin splittings have had only one test against measurement (Sakano et al., arXiv:1205.3005)."}, "notes": ["The bands, and so the gap, were made self-consistent with spin–orbit coupling, with no atom moved.", "Coordinates of k are in the reciprocal axes of the conventional cell.", "The remaining notes are on the crystal's structure and ground state.", "The gap in r²SCAN+rVV10 is typically 20 to 30% too narrow, by our tests.", "With spin–orbit coupling a gap in r²SCAN+rVV10 is usually too narrow, so it needn't be nearer the real one than the gap without."], "values": {"r²SCAN_gap_without_the_coupling_eV": 1.77, "r²SCAN_gap_with_the_coupling_eV": 1.66, "valence_top_at": "near k = (0, 0, 0.67)", "conduction_bottom_at": "zone-boundary point k = (0.5, 0.5, 0.5)", "valence_spin_splitting_meV": 0, "conduction_spin_splitting_meV": 110}, "structure": {"cell": {"a": 7.415, "c": 7.882}, "sites": [["Li", "2a", 0, 0, 0], ["Tl", "2b", 0, 0, 0.5], ["Tl", "2c", 0, 0.5, 0.25], ["P", "2d", 0, 0.5, 0.75], ["Se", "8g", 0.1402, 0.2878, 0.8985]], "relaxed_in": "r²SCAN+rVV10", "starting_structure": "a calculated one from the Alexandria database"}, "ground_state": {"method": "r²SCAN+rVV10", "program": "dft", "energy_above_hull_meV_per_atom": 44, "magnetic_order": "none"}, "notes_on_the_results": {"notes": ["Without the coupling, neither edge is a threefold level that lies clear of the other bands, so no split-off energy is given.", "Spins at the valence edge: the band's two branches lie within 1 meV of each other. The edge is a valley away from the k-points at which time reversal makes them meet, so it has no linear coefficient. Of such points the band comes nearest to the edge at the zone-boundary point k = (0, 0, 1), 351 meV lower, near which its branches part by 2αk, with α of 0.22 eV Å across [0 0 1] and next to nothing along it.", "Spins at the conduction edge: the band's two branches lie 105 meV apart, with their spins along [0 0 1]. The edge is a valley away from the k-points at which time reversal makes them meet, so it has no linear coefficient. Of such points the band comes nearest to the edge at the zone-boundary point k = (0, 0, 1), 185 meV higher, near which its branches part by 2αk, with α of 0.45 eV Å across [0 0 1] and next to nothing along it."]}, "run_times": {"this_property": ["r²SCAN single point, 2 runs (8 atoms): 8 s (45 k-points) and 22 s (192 k-points) on 4 vCPUs (Intel Xeon).", "r²SCAN single point with band energies, 2 runs (8 atoms, 45 k-points): 12 s (bands at 43 k-points) and 19 s (bands at 26 k-points) on 4 vCPUs (Intel Xeon).", "r²SCAN+SOC single point with band energies (8 atoms, 45 k-points, with a search for the band edges over many further k-points): 50 s on 16 vCPUs (Intel Xeon).", "Together these used 17 vCPU-minutes."]}}